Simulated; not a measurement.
{"material": "amorphous Ge₃₈S₃₈Te₂₄", "family": "infrared chalcogenide glasses", "design": {"base": "S", "second": "Te", "second_percent": 24, "third": "Ge", "third_percent": 38, "fourth": null, "fourth_percent": 0}, "nominal_atomic_percent": {"Ge": 38.0, "S": 38.0, "Te": 24.0}, "method": "One cell of this glass, which learned potentials quenched from the melt and DFT then relaxed. One cell's values scatter about the glass's. The melts were cooled under a load, which was chosen to bring six trial glasses near their measured densities. So fast a quench leaves more disorder than a real glass has, and the composition may really crystallise or unmix. VASP then calculated the cells in r²SCAN+rVV10 at one k-point, without spin. A learned potential proposes how the ions follow a strain or a field, and directions in which it slides are pinned. That can leave one cell's modulus a fifth too high. The moduli are Voigt's averages, an upper bound. Neighbours are counted within 0.4 Å of the sum of their covalent radii but not across four-membered rings, and their means are over the atoms. The mean bond length averages each kind of bond's median. The formation energy is from the elements' crystals and molecules, with no correction. The electrons' responses are plain r²SCAN's. The spectrum is of independent electrons on a finer mesh, with the empty bands raised by HSE06's shift. Tauc's line is fitted where α is 100,000 to 400,000 per cm. The index is at 1550 nm, from that spectrum alone. The index leaves out the defects' absorption, below the Tauc gap or under 0.25 eV in r²SCAN. A nearly gapless cell's index can be a fifth from the others'.", "check_against_measurements": {"summary": "Against measurements on chalcogenide films and glasses, this method's mean error, and its root-mean-square error in a change, were: density 3% low and 4% (32 cases, and 1 with no value); Young's modulus 14% low and 20% (32 cases); index 7% high and 11% (18 cases); dielectric constant κ 4% high and 24% (8 cases, and 2 with no value); Tauc gap 22% low and 29% (27 cases). Over amorphous materials of all sorts, they were 1% high and 2% for 50 bond lengths, and 1% high and 13% for 53 coordination numbers. Between like materials the Tauc gap did no better than predicting no change. There were too few cases to judge dielectric constant κ. No formation energy or thermal conductivity was compared.", "properties": {"density": {"bar": "met", "least_change_taken_as_resolved": "10%"}, "Young's modulus": {"bar": "missed, with an error in a change of 20%, against a bar of 13% and 44% for predicting no change", "least_change_taken_as_resolved": "22%"}, "refractive index": {"bar": "missed, with an error in a change of 11%, against a bar of 3.5% and 22% for predicting no change", "least_change_taken_as_resolved": "13%"}, "mean bond length": {"bar": "missed, with an error in a change of 2.7% among films, against a bar of 2% and 22% for predicting no change", "least_change_taken_as_resolved": "4%"}, "mean coordination number": {"bar": "missed, with an error in a change of 13% (15% among films), against a bar of 10% and 69% for predicting no change", "least_change_taken_as_resolved": "17%"}}, "failed": {"Tauc gap, between like materials": "an error in a change of 29%, against a bar of 9% and 24% for predicting no change"}}, "atoms_in_the_cell": {"Ge": 38, "S": 38, "Te": 24}, "density_g_per_cm3": 3.979, "youngs_modulus_gpa": 21.403, "mean_coordination": 2.8, "mean_bond_length_angstrom": 2.436, "formation_energy_ev_per_atom": -0.131, "static_dielectric_constant": 11.34, "refractive_index": 2.89, "tauc_gap_ev": 1.17, "bulk_modulus_gpa": 15.46, "shear_modulus_gpa": 8.431, "electronic_dielectric_constant": 7.714, "hse06_gap_between_levels_at_gamma_ev": 1.166, "failures": [], "structure_from_the_learned_potential": {"cubic_cell_side_angstrom": 14.262, "positions_angstrom": {"Ge": [[13.555, 8.001, 7.922], [6.324, 7.093, 9.699], [2.273, 7.32, 8.362], [13.183, 4.336, 7.964], [6.324, 1.521, 7.836], [3.422, 8.481, 0.874], [12.22, 3.44, 3.992], [6.847, 10.723, 10.652], [3.164, 4.975, 13.271], [0.686, 4.42, 6.114], [5.359, 9.761, 12.582], [12.766, 10.579, 8.109], [7.676, 1.929, 1.56], [8.821, 0.396, 4.883], [12.085, 1.541, 9.821], [0.216, 12.219, 10.427], [11.291, 11.499, 11.887], [4.661, 3.602, 10.206], [7.81, 8.301, 3.647], [11.411, 8.672, 13.537], [13.714, 5.548, 0.393], [12.074, 0.379, 11.972], [10.674, 8.315, 6.039], [14.198, 8.868, 1.371], [2.407, 1.464, 5.672], [9.242, 8.013, 10.96], [4.985, 12.888, 12.019], [7.863, 10.238, 6.698], [2.384, 10.064, 9.042], [2.056, 0.429, 2.364], [4.777, 0.119, 0.233], [1.658, 13.082, 7.383], [5.922, 7.412, 12.146], [11.127, 2.221, 0.528], [8.301, 2.834, 5.104], [12.25, 0.882, 3.401], [11.104, 8.618, 2.665], [9.749, 2.784, 8.503]], "S": [[4.491, 1.597, 9.185], [13.621, 8.968, 13.48], [12.841, 12.763, 9.026], [8.038, 7.82, 12.823], [10.275, 10.531, 13.734], [3.503, 13.894, 6.392], [2.666, 3.4, 6.73], [12.022, 3.985, 1.662], [12.792, 10.083, 2.585], [11.308, 7.534, 11.578], [12.326, 2.393, 12.949], [2.776, 3.736, 11.431], [10.829, 0.862, 8.118], [2.092, 13.17, 9.581], [3.199, 1.857, 3.65], [5.501, 2.143, 0.89], [7.78, 2.202, 9.441], [3.556, 13.175, 1.672], [9.344, 9.902, 2.98], [6.365, 12.973, 13.812], [11.458, 7.113, 7.764], [8.424, 8.002, 6.086], [10.873, 7.249, 0.895], [11.436, 0.221, 1.405], [10.976, 14.009, 4.951], [6.261, 12.854, 10.202], [1.88, 9.971, 1.542], [5.342, 9.664, 0.576], [0.51, 10.013, 10.438], [10.924, 3.467, 10.248], [10.194, 13.546, 12.236], [0.084, 6.825, 2.218], [3.751, 0.384, 12.501], [8.491, 6.597, 9.392], [3.64, 11.065, 11.998], [9.001, 2.299, 14.018], [11.382, 7.109, 4.29], [0.278, 3.665, 4.036]], "Te": [[9.721, 4.413, 6.555], [11.097, 10.858, 5.966], [4.147, 8.569, 4.863], [0.933, 10.703, 6.653], [1.403, 6.932, 5.856], [5.853, 3.038, 5.824], [1.038, 1.672, 0.329], [0.272, 6.053, 9.643], [7.703, 13.861, 2.691], [2.384, 7.425, 12.914], [0.258, 2.174, 9.024], [7.507, 13.578, 6.925], [0.132, 13.404, 3.663], [14.066, 13.141, 12.814], [9.368, 10.447, 9.919], [5.765, 9.426, 8.55], [6.849, 3.7, 11.627], [4.589, 5.64, 8.334], [6.215, 10.427, 4.397], [8.253, 4.081, 2.876], [4.199, 6.804, 2.745], [5.748, 5.262, 13.776], [14.207, 0.687, 6.437], [1.842, 4.18, 1.181]]}}, "structure_relaxed_by_dft": {"cubic_cell_side_angstrom": 14.323, "positions_angstrom": {"Ge": [[13.671, 7.99, 7.671], [6.139, 7.614, 9.265], [2.488, 7.485, 8.017], [13.278, 4.405, 8.15], [6.486, 1.473, 8.252], [3.354, 8.557, 0.591], [12.04, 3.307, 4.027], [6.835, 10.894, 10.573], [3.408, 4.773, 13.569], [0.569, 4.47, 6.149], [5.12, 9.546, 12.089], [13.012, 10.536, 8.258], [7.662, 1.787, 1.794], [8.885, 0.383, 5.203], [12.257, 1.547, 9.999], [0.36, 12.259, 10.497], [11.296, 11.372, 11.833], [4.729, 3.748, 10.196], [7.848, 8.377, 3.55], [11.225, 8.476, 13.427], [14.29, 5.926, 14.185], [12.13, 0.241, 12.08], [10.794, 8.319, 5.949], [14.18, 8.972, 1.081], [2.443, 1.58, 5.849], [9.023, 8.02, 10.807], [5.168, 12.992, 12.327], [7.975, 10.498, 6.377], [2.59, 9.959, 9.126], [2.006, 0.439, 2.569], [4.783, 0.005, 0.55], [1.829, 13.227, 7.55], [5.693, 6.946, 11.722], [11.031, 1.995, 0.712], [8.337, 2.804, 5.352], [12.191, 0.76, 3.578], [11.087, 8.658, 2.501], [9.873, 2.829, 8.737]], "S": [[4.732, 1.396, 9.582], [13.473, 8.729, 13.275], [12.989, 12.793, 9.144], [7.652, 7.947, 12.541], [10.161, 10.372, 13.619], [3.61, 14.107, 6.518], [2.638, 3.556, 6.821], [11.904, 3.763, 1.735], [12.754, 10.158, 2.288], [11.024, 7.307, 11.507], [12.273, 2.171, 13.197], [2.965, 3.569, 11.793], [10.999, 0.937, 8.266], [2.188, 13.367, 9.728], [3.104, 1.958, 3.784], [5.483, 2.015, 1.219], [7.945, 2.352, 9.741], [3.449, 13.173, 1.958], [9.393, 10.008, 2.915], [6.343, 12.871, 14.269], [11.583, 7.036, 7.619], [8.506, 8.168, 5.959], [10.746, 7.179, 0.847], [11.324, 0.002, 1.641], [11.013, 13.965, 5.214], [6.69, 13.136, 10.704], [1.774, 10.126, 1.002], [5.274, 9.543, 0.111], [0.712, 10.055, 10.545], [11.143, 3.51, 10.436], [10.247, 13.453, 12.189], [0.118, 6.96, 1.933], [3.884, 0.401, 12.853], [8.302, 6.852, 9.054], [3.705, 11.363, 11.935], [8.909, 2.045, 14.258], [11.437, 7.16, 4.138], [0.067, 3.637, 4.129]], "Te": [[9.824, 4.416, 6.717], [11.506, 10.783, 5.996], [3.849, 9.123, 4.465], [1.215, 10.818, 6.835], [1.218, 7.012, 5.675], [5.923, 2.919, 6.194], [1.045, 1.66, 0.485], [0.436, 6.263, 9.488], [7.704, 13.855, 3.07], [2.307, 7.117, 12.937], [0.354, 2.232, 9.155], [7.705, 13.611, 7.3], [0.12, 13.455, 3.901], [14.143, 13.083, 12.885], [9.374, 10.483, 9.864], [5.868, 10.157, 8.135], [6.882, 4.141, 11.969], [4.739, 6.242, 7.523], [6.248, 10.566, 4.145], [8.227, 3.968, 3.075], [4.096, 7.112, 2.666], [5.868, 5.296, 14.282], [0.02, 0.682, 6.616], [1.807, 4.175, 1.294]]}}, "run_times": ["melt and quench on a learned NEP in LAMMPS, and an anneal on PET-MAD-S 1.6, 6 runs (100 atoms): 888 to 1,217 s each on 4 vCPUs (AMD EPYC, Intel Xeon).", "r²SCAN+rVV10 relaxation in VASP, 6 runs (100 atoms): 269 to 1,608 s each on 16 vCPUs (AMD EPYC, Intel Xeon).", "r²SCAN response to a field in VASP, 3 runs (100 atoms): 1,191 to 4,229 s each on 16 vCPUs (AMD EPYC, Intel Xeon).", "r²SCAN+rVV10 force constants in VASP, 3 runs (100 atoms): 592 to 641 s each on 16 vCPUs (AMD EPYC, Intel Xeon).", "r²SCAN+rVV10 elastic constants in VASP, 6 runs (100 atoms): 611 to 1,251 s each on 16 vCPUs (AMD EPYC, Intel Xeon).", "HSE06 levels in VASP, 4 runs (100 atoms): 141 to 240 s each on 16 vCPUs (AMD EPYC, Intel Xeon).", "r²SCAN optical spectrum in VASP, 4 runs (100 atoms): 375 to 427 s each on 16 vCPUs (Intel Xeon).", "r²SCAN response to a field in VASP, with no result: 3,546 s on 16 vCPUs (Intel Xeon)."]}